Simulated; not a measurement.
{"formula": "Ca2InIrO6", "space_group": "P2_1/c", "property": "electric field gradients and quadrupole couplings", "method": {"name": "r²SCAN", "program": "dft", "known_error": "These runs use the DFT code's usual PAW data, as the ground state did."}, "notes": ["The gradients are for atoms at rest. Vzz is the tensor's principal value of largest size. A coupling is the size of eQVzz/h, for the isotope's tabulated quadrupole moment Q (Stone, IAEA, INDC(NDS)-0833, 2021). A site's number counts its element's sites in the structure's order.", "Spin–orbit coupling is left out, which can move the gradients at and beside In and Ir. In our tests it moved some heavy elements' by next to nothing, and Bi's in Bi₂Se₃ by over half.", "The gradient at Ir depends on how its open d shell is filled, which spin–orbit coupling, left out here, can change. In our tests on four salts of Fe with nearly degenerate d orbitals, the splittings were mostly 1.6 to 3 times too large.", "The remaining notes are on the crystal's structure and ground state.", "The magnetic orders were compared without spin–orbit coupling, which is strong on Ir, and can change which is lowest.", "r²SCAN can choose the wrong magnetic order, or give one to a crystal that really has none."], "caution": "The crystal's structure or ground state is in some doubt; see the notes after the results.", "structure": {"cell": {"a": 5.457, "b": 5.712, "c": 9.507, "beta": 124.29}, "sites": [["Ca", "4e", 0.2641, 0.0592, 0.7499], ["In", "2a", 0, 0, 0], ["Ir", "2d", 0.5, 0, 0.5], ["O", "4e", 0.1519, 0.0471, 0.2603], ["O", "4e", 0.2625, 0.6846, 0.0497], ["O", "4e", 0.3773, 0.2098, 0.0622]], "relaxed_in": "r²SCAN", "starting_structure": "a calculated one from the Alexandria database"}, "values": {"sites": {"Ca": {"Vzz_1e21_V_per_m2": -3.03, "asymmetry": 0.6, "isotope": "43Ca", "quadrupole_coupling_size_MHz": 2.99, "highest_NQR_line_MHz": 0.617}, "In": {"Vzz_1e21_V_per_m2": 6.38, "asymmetry": 0.67, "isotope": "115In", "quadrupole_coupling_size_MHz": 119, "highest_NQR_line_MHz": 19.1}, "Ir": {"Vzz_1e21_V_per_m2": 25.1, "asymmetry": 0.33, "isotope": "191Ir", "quadrupole_coupling_size_MHz": 496, "highest_NQR_line_MHz": 252}, "O1": {"Vzz_1e21_V_per_m2": 10.8, "asymmetry": 0.23, "isotope": "17O", "quadrupole_coupling_size_MHz": 6.69, "highest_NQR_line_MHz": 1.99}, "O2": {"Vzz_1e21_V_per_m2": 8.21, "asymmetry": 0.02, "isotope": "17O", "quadrupole_coupling_size_MHz": 5.08, "highest_NQR_line_MHz": 1.52}, "O3": {"Vzz_1e21_V_per_m2": 10.3, "asymmetry": 0.3, "isotope": "17O", "quadrupole_coupling_size_MHz": 6.4, "highest_NQR_line_MHz": 1.89}}}, "ground_state": {"method": "r²SCAN", "program": "dft", "energy_above_hull_meV_per_atom": 36, "magnetic_order": "antiferromagnetic"}, "notes_on_the_results": {"notes": ["By Löwdin's projections in the DFT code, Ir's d orbitals hold 6.74 electrons, and dxy + dx²−y² − (dxz + dyz)/2 − dz² is +0.49, with z along the axis of Vzz. These counts move charge from anions to cations, so they compare only between sites with like neighbours, and to about 0.03 electron. A positive imbalance makes Vzz more positive, but uneven p orbitals, which aren't counted, often outweigh it.", "The gradient at Ir is less sure than the known error says.", "The gradients are those of the magnetic state, whose order, uneven filling of the orbitals or slight distortion can give a site a gradient or an asymmetry that the structure's symmetry forbids. Where it makes a site's atoms differ, the largest is given. Vzz runs from +23.7 to +25.1 at Ir. An NQR line leaves out the hyperfine field of that order, which would split it.", "The remaining notes are on the crystal's structure and ground state.", "The ground state's band edges weren't searched for again with spin–orbit coupling, so its gap with that may be too wide.", "Without a U, the gap in r²SCAN of a compound with moments on an open d shell can be several times too narrow.", "By the formula's charges, its Ir has four 5d electrons, and in an octahedron spin–orbit coupling usually leaves such an ion with no moment (J = 0). So the real crystal may well have no moments on Ir, and no order of them. In our tests K₂OsBr₆ and Ba₂YIrO₆ kept their moments even with the coupling, though both are really non-magnetic (Warzanowski et al., doi:10.1103/PhysRevB.108.125120, 2023; and Hammerath et al., arXiv:1707.06027, 2017)."]}, "run_times": {"this_property": ["r²SCAN single point with electric field gradients (40 atoms, 200 k-points, spin-polarised): 2.2 min on 16 vCPUs (Intel Xeon).", "r²SCAN single point (40 atoms, 200 k-points, spin-polarised): 2.6 min on 16 vCPUs (AMD EPYC).", "Together these used 77 vCPU-minutes."]}}